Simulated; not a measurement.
{"formula": "Pa2Ir6B", "space_group": "Fm-3m", "property": "plasma frequency and Fermi velocity", "method": {"name": "r²SCAN", "program": "The DFT code and BoltzTraP2 26.3.1", "known_error": "In our tests on 28 metals, its plasma frequencies missed the measured ones by 13% in the median and were mostly too high, most of all in the magnets Fe and FeSn, at 1.7 and 2.6 times the measured."}, "notes": ["BoltzTraP2 interpolated the bands from 145 irreducible k-points. The sums over the Fermi surface are at 300 K, without spin–orbit coupling. The plasma frequency is Drude's, unscreened. All electrons are taken to have one mean free path λ, which isn't calculated. Correlations that make electrons heavier are left out.", "In reality an actinide's 5f bands are much changed by spin–orbit coupling and by correlation, which are left out, so these figures are only a rough guide wherever those bands reach the Fermi level.", "The remaining notes are on the crystal's structure and ground state.", "Few compounds of Pa have been made, so a missing competing phase is likelier than usual.", "DFT can miss strong correlation in the 5f bands of protactinium, so the real states at the Fermi level may be quite different."], "values": {"plasma_frequency_eV": 3.31, "rms_fermi_velocity_1e5_m_per_s": 3.64, "resistivity_times_mean_free_path_1e-16_ohm_m2": 17.7}, "structure": {"cell": {"a": 8.285}, "sites": [["Pa", "8c", 0.25, 0.25, 0.25], ["Ir", "24e", 0.2567, 0, 0], ["B", "4a", 0, 0, 0]], "relaxed_in": "r²SCAN", "starting_structure": "a calculated one, made by putting other elements into a structure from the Materials Project or the Crystallography Open Database and relaxing it with the learned potential PET-OMat"}, "ground_state": {"method": "r²SCAN", "program": "dft", "energy_above_hull_meV_per_atom": 0, "magnetic_order": "none"}, "notes_on_the_results": {"notes": ["On their own k-mesh, these sums have 0.50 states per eV and atom at the Fermi level."]}, "run_times": {"this_property": ["r²SCAN single point with band energies, 3 runs (9 atoms, 7×7×7 k-mesh): from 12 s (bands at 29 k-points) to 27 s (bands at 145 k-points) on 4 vCPUs (Intel Xeon), summing to 53 s.", "r²SCAN single point with band energies, 2 runs (9 atoms, 7×7×7 k-mesh, bands at 320 k-points): 17 to 25 s each on 16 vCPUs (Intel Xeon).", "BoltzTraP2, band interpolation and Boltzmann transport, 3 runs (9 atoms, 16 bands): from 10 s (29 irreducible k-points) to 12 s (145 irreducible k-points) on 4 vCPUs (AMD EPYC), summing to 32 s.", "Together these used 17 vCPU-minutes."]}}